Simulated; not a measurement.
{"formula": "Pt2CoAl", "space_group": "I4/mmm", "property": "magnetic ground state among collinear orders", "method": {"name": "r²SCAN", "program": "dft", "known_error": "On metals of V to Ni other than oxides and halides in our tests, it told rightly whether a magnet has a net moment or is an antiferromagnet in 82 of 96, made strong magnets' net moments 14% too large on average, and gave moments to 13 of 22 that have no magnetic order. Its competing phases and elements may have used any of our builds. Put on one zero, their energies agreed within 0.13 meV per atom in nine of ten, but about one magnetic run in fifty ended in another state."}, "notes": ["The moments are spins alone, and a site's is that within a sphere whose radius is about 0.4 of its atom's shortest bond.", "The values with spin–orbit coupling rest on a further run, with no atom moved and the spins started along c. All the others leave it out.", "Moments that are too large can reverse the polarisation's sign, as they do in iron.", "r²SCAN puts the magnetic metals Cr, Fe and Co too low in energy beside many of their compounds, so one that has been made can seem unstable, most of all where that element is among its competing phases.", "In our tests r²SCAN made most magnetic metals' net moments too large, a few by over half. A weak moment can be several times too large, and even a large one may not be real."], "caution": "Some of these results are doubtful; see the notes after them.", "values": {"magnetic_order": "ferromagnetic", "kind_of_order_is_decided_in_this_method": true, "net_moment_μB_per_formula_unit": 2.16, "magnetisation_T": 0.46, "site_moments_μB": {"Pt": 0.16, "Co": 2.02, "Al": -0.04}, "spin_polarisation_at_fermi_level_percent": -9, "with_spin_orbit": {"sizes_of_spin_moments_μB": {"Pt": 0.16, "Co": 2.01}, "net_spin_moment_μB_per_formula_unit": 2.16}, "without_it_on_the_same_k_points": {"sizes_of_spin_moments_μB": {"Pt": 0.16, "Co": 2.02}, "net_spin_moment_μB_per_formula_unit": 2.17}, "list_of_orders": [{"order": "parallel spins", "energy_meV_per_magnetic_atom": 0}, {"order": "spins opposed in all of the Co–Co pairs at 3.92 Å, half at 4.53 Å and 5/9 at 7.16 Å", "energy_meV_per_magnetic_atom": 72}, {"order": "spins opposed in half of the Co–Co pairs at 3.92 Å, 1/4 at 4.53 Å and 2/3 at 7.16 Å", "energy_meV_per_magnetic_atom": 83}, {"order": "spins opposed in all of the Co–Co pairs at 3.92 Å, half at 4.53 Å and 4/9 at 7.16 Å", "energy_meV_per_magnetic_atom": 99}]}, "structure": {"cell": {"a": 3.922, "c": 7.172}, "sites": [["Pt", "4d", 0, 0.5, 0.25], ["Co", "2a", 0, 0, 0], ["Al", "2b", 0, 0, 0.5]], "relaxed_in": "r²SCAN", "starting_structure": "a calculated one from the Alexandria database"}, "ground_state": {"method": "r²SCAN", "program": "dft", "energy_above_hull_meV_per_atom": 7}, "notes_on_the_results": {"notes": ["By their coarse meshes of k-points, the list's energies can be several meV off.", "The polarisation is averaged over about 0.1 eV, and is negative since it favours the minority spin.", "This is the lowest state found from eight collinear starts. The list's distances and energies, per Co, are from rougher runs with fewer k-points, on the structure relaxed from parallel spins. With the two compared states relaxed and with the full k-points, the best other state of short period (spins opposed in all of the pairs at 3.92 Å, half at 4.53 Å and 4/9 at 7.16 Å) lies 95 meV per Co higher. An order that turns over less often, as with two layers up and two down, or unevenly, as with one spin in four, lies closer to parallel spins, at +72 meV per Co in the rougher runs, but isn't counted as the best other state. At least one more order whose period is longer than the shortest in its direction lies closer too, and isn't counted either. The list leaves out further states, from +136 up."]}}